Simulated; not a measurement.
{"formula": "CaWO4", "space_group": "I4_1/a", "property": "the electronic and static permittivities, Born charges and optical vibrations at Γ", "method": {"name": "the dielectric response, starting from the crystal as relaxed in r²SCANh", "program": "our DFT code", "run_in": "r²SCANh", "as_run": ["Our DFT code calculated the response to a field and the vibrations at Γ by perturbation theory in r²SCANh, for the relaxed crystal. The force constants come from a coarser k-mesh than usual, and are corrected by the change that r²SCAN shows between the two."], "by_quantity": ["birefringence: r²SCANh, of the electrons alone, at long wavelengths; in size", "refractive index: r²SCANh, of the electrons alone, at long wavelengths"], "in_general": "Perturbation theory gives the electronic permittivity and, except in most magnets, the Born charges. Where it can't take the ground state's functional, another stands in. Harmonic vibrations give the ions' part. Against measurements, r²SCAN's electronic permittivity was typically 5% off (HSE06's 2%), at worst 31% high or 66% low, and the top frequency 3%. Across 120 crystals, r²SCAN's static permittivity was typically 4% off below 20, and 21% above. Our DFT code gives the electrons' response and force constants. A repeat uses VASP. Our own scripts take slopes where runs give only forces or Berry phases, impose symmetry and sum rules, find the modes, and apply Gonze and Lee's formulas."}, "notes": ["Our DFT code calculated the response to a field and the vibrations at Γ by perturbation theory in r²SCANh, for the relaxed crystal. The force constants come from a coarser k-mesh than usual, and are corrected by the change that r²SCAN shows between the two."], "values": {"electronic_permittivity": 3.47, "static_permittivity": 10.1, "refractive_index": 1.863, "birefringence": 0.009, "lowest_optical_vibration_at_Γ_in_cm⁻¹": 86, "highest_vibration_at_Γ_without_the_longitudinal_shift_in_cm⁻¹": 943, "highest_vibration_at_Γ_with_the_longitudinal_shift_in_cm⁻¹": 943}, "structure": {"origin_choice": 2, "cell": {"a": 5.233, "c": 11.321}, "sites": [["Ca", "4a", 0, 0.25, 0.125], ["W", "4b", 0, 0.25, 0.625], ["O", "16f", 0.1532, 0.009, 0.7108]], "relaxed_in": "r²SCANh", "starting_structure": "a measured one from the Crystallography Open Database"}, "notes_on_the_results": {"notes": ["Electronic permittivity ε∞, with the ions held: 3.46 in the plane of a and b and 3.49 along c, with a mean of 3.47. Well below the gap and above the vibrations, the mean gives a refractive index of 1.863, and the birefringence is 0.009, with the higher index for a field along c.", "Born charges in e, as means over directions: Ca +2.79, W +4.68, O −1.87 (principal values −3.24, −1.25 and −1.11).", "Static permittivity, with the ions free and the cell held: 10.6 in the plane of a and b and 9.05 along c, with a mean of 10.1. Of the 6.60 that the ions add to the mean, 2.60 comes from the vibration at 204 cm⁻¹ (kinetic energy 83% Ca and 11% W), 1.36 from that at 243 cm⁻¹ (75% O and 23% Ca) and 0.79 from that at 146 cm⁻¹ (95% O). The polar vibrations' mean frequency, weighted by what each adds and taken over inverse squares, is 221 cm⁻¹.", "Optical vibrations at Γ, without the longitudinal shift, run from 86 to 943 cm⁻¹, and number 33. The lowest one's kinetic energy is 84% W and 14% O, and the highest one's 100% O. With the field that a long polar wave brings, the polar vibrations reach 919 cm⁻¹ at most, so the highest frequency is still the 943 of one that isn't polar."]}, "run_times": {"this_calculation": ["Our DFT code, r²SCANh DFPT Γ-point phonons with their ground state (12 atoms, 32 k-points): 15 min on 16 vCPUs (Intel Xeon).", "Our DFT code, r²SCAN DFPT Γ-point phonons with their ground state, 2 runs (12 atoms): 36 s (32 k-points) and 92 s (75 k-points) on 16 vCPUs (Intel Xeon).", "Our DFT code, r²SCANh single point (12 atoms, 16 k-points): 23 s on 16 vCPUs (Intel Xeon).", "Our DFT code, r²SCANh DFPT permittivity and Born charges with their ground state (12 atoms, 16 k-points): 3.3 min on 16 vCPUs (Intel Xeon).", "Together these used 5.6 vCPU-hours."]}}